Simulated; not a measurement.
{"formula": "Na4YSc3Se8", "space_group": "R-3m", "property": "spin–orbit splittings at the band edges", "method": {"name": "r²SCAN with spin–orbit coupling", "program": "dft", "known_error": "In our tests on 11 semiconductors with no atom heavier than tellurium, r²SCAN's split-off energies were typically 5% under the measured ones (in Carrier and Wei, arXiv:cond-mat/0403409), while its gaps are usually too narrow, and its spin splittings have had only one test against measurement (Sakano et al., arXiv:1205.3005)."}, "notes": ["The bands, and so the gap, were made self-consistent with spin–orbit coupling, with no atom moved.", "The crystal has an inversion, which with time reversal keeps every level twofold, so no band's spins are split.", "The remaining notes are on the crystal's structure and ground state.", "The gap in r²SCAN is typically 20 to 30% too narrow, by our tests."], "caution": "Some of these results are doubtful; see the notes after them.", "structure": {"cell": {"a": 7.962, "c": 20.681}, "sites": [["Na", "3a", 0, 0, 0], ["Na", "9e", 0.5, 0, 0], ["Y", "3b", 0, 0, 0.5], ["Sc", "9d", 0.5, 0, 0.5], ["Se", "6c", 0, 0, 0.2393], ["Se", "18h", 0.1614, 0.8386, 0.0921]], "relaxed_in": "r²SCAN", "starting_structure": "a calculated one from the Alexandria database"}, "values": {"r²SCAN_gap_without_the_coupling_eV": 1.75, "r²SCAN_gap_with_the_coupling_eV": 1.61, "valence_top_at": "Γ", "conduction_bottom_at": "Γ", "valence_spin_splitting_meV": 0, "valence_spin_splitting_coefficient_α_eV_Å": 0, "conduction_spin_splitting_meV": 0, "conduction_spin_splitting_coefficient_α_eV_Å": 0}, "ground_state": {"method": "r²SCAN", "program": "dft", "energy_above_hull_meV_per_atom": 8, "magnetic_order": "none"}, "notes_on_the_results": {"notes": ["Without the coupling, the valence edge at Γ has three levels within 338 meV. With it, the second pair of levels there lies 167 meV lower than the first, and the third 600 meV lower. The closest fit to one threefold level has a split-off energy of 415 meV. That doesn't count as a value, since levels so far apart may be unrelated, and fit by chance.", "Without the coupling, the conduction edge at Γ has three levels within 49 meV. With it, the second pair of levels there lies 1.8 meV higher than the first, and the third 50 meV higher. The closest fit to one threefold level has a split-off energy of 2.6 meV. That doesn't count as a value, since unrelated levels can fit so small an energy by chance."]}, "run_times": {"this_property": ["r²SCAN+SOC single point with band energies (16 atoms, 3×3×3 k-mesh, with a search for the band edges over many further k-points): 17 s on 16 vCPUs (Intel Xeon)."]}}